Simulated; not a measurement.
{"formula": "MgZnPtO4", "space_group": "Imma", "property": "infrared spectrum", "method": {"name": "r²SCAN, from the harmonic vibrations at Γ and the Born charges", "program": "dft", "known_error": "In our tests of r²SCAN on 200 measured infrared and Raman lines of 41 crystals, half of the frequencies were within 1.6% and nine in ten within 7%, soft ones worst, but no intensity was compared with a measurement."}, "notes": ["By symmetry, the optical modes are 5Ag + 2B1g + 4B2g + 4B3g, seen in Raman spectra alone; 8B1u + 6B2u + 6B3u, seen in infrared spectra alone; and 4Au, seen in neither.", "Only a few kinds of bond are examined in naming a mode's motion, so it may also stretch others.", "The lines are at their harmonic, transverse frequencies. Stability away from Γ wasn't calculated. Intensities are areas, averaged over directions and for a mole of the formula as it's written. A relative one has the largest as 100, and is null where symmetry forbids the line. Brackets give the direction of the field that is absorbed. Only the main shares of the kinetic energy are given.", "The values leave out spin–orbit coupling.", "The remaining notes are on the crystal's structure and ground state.", "The gap of an oxide of Zn, Cd, In or tetravalent Sn in r²SCAN is often half the real one."], "structure": {"cell": {"a": 5.913, "b": 6.125, "c": 8.488}, "sites": [["Mg", "4c", 0.25, 0.25, 0.25], ["Zn", "4e", 0, 0.25, 0.6479], ["Pt", "4a", 0, 0, 0], ["O", "8h", 0, 0.0215, 0.2384], ["O", "8i", 0.2263, 0.25, 0.0025]], "relaxed_in": "r²SCAN", "starting_structure": "a calculated one from the Alexandria database"}, "values": {"infrared_active_lines": 20, "strongest_line_cm-1": 545, "its_intensity_km_per_mol": 1026, "total_intensity_km_per_mol": 3398, "highest_polar_longitudinal_frequency_cm-1": 687, "lines": [{"frequency_cm-1": 136, "symmetry": "B3u (∥ a)", "relative_intensity": 11, "raman_active": false, "kinetic_energy": "Zn 78%"}, {"frequency_cm-1": 138, "symmetry": "B2u (∥ b)", "relative_intensity": 0, "raman_active": false, "kinetic_energy": "Pt 78%"}, {"frequency_cm-1": 149, "symmetry": "B2g", "relative_intensity": null, "raman_active": true, "kinetic_energy": "Zn 98%"}, {"frequency_cm-1": 160, "symmetry": "Ag", "relative_intensity": null, "raman_active": true, "kinetic_energy": "Zn 93%"}, {"frequency_cm-1": 162, "symmetry": "Au", "relative_intensity": null, "raman_active": false, "kinetic_energy": "Pt 84%"}, {"frequency_cm-1": 165, "symmetry": "B1u (∥ c)", "relative_intensity": 5, "raman_active": false, "kinetic_energy": "Zn 69%, Pt 23%"}, {"frequency_cm-1": 173, "symmetry": "B2u (∥ b)", "relative_intensity": 2, "raman_active": false, "kinetic_energy": "Zn 46%, Pt 34%"}, {"frequency_cm-1": 174, "symmetry": "B3g", "relative_intensity": null, "raman_active": true, "kinetic_energy": "Zn 85%"}, {"frequency_cm-1": 191, "symmetry": "B3u (∥ a)", "relative_intensity": 0, "raman_active": false, "kinetic_energy": "Mg 60%, O 28%"}, {"frequency_cm-1": 260, "symmetry": "B1u (∥ c)", "relative_intensity": 3, "raman_active": false, "kinetic_energy": "Pt 76%, Mg 16%"}, {"frequency_cm-1": 296, "symmetry": "Au", "relative_intensity": null, "raman_active": false, "kinetic_energy": "Mg 77%"}, {"frequency_cm-1": 316, "symmetry": "B1g", "relative_intensity": null, "raman_active": true, "kinetic_energy": "O 100%"}, {"frequency_cm-1": 317, "symmetry": "B3u (∥ a)", "relative_intensity": 4, "raman_active": false, "kinetic_energy": "Mg 72%, O 20%"}, {"frequency_cm-1": 328, "symmetry": "B1u (∥ c)", "relative_intensity": 0, "raman_active": false, "kinetic_energy": "Mg 68%, Pt 21%"}, {"frequency_cm-1": 339, "symmetry": "B2g", "relative_intensity": null, "raman_active": true, "kinetic_energy": "O 99%"}, {"frequency_cm-1": 361, "symmetry": "B2u (∥ b)", "relative_intensity": 2, "raman_active": false, "kinetic_energy": "Mg 69%, Zn 22%"}, {"frequency_cm-1": 361, "symmetry": "Ag", "relative_intensity": null, "raman_active": true, "kinetic_energy": "O 95%"}, {"frequency_cm-1": 446, "symmetry": "B1u (∥ c)", "relative_intensity": 16, "raman_active": false, "kinetic_energy": "Mg 82%"}, {"frequency_cm-1": 452, "symmetry": "B3u (∥ a)", "relative_intensity": 9, "raman_active": false, "kinetic_energy": "O 76%, Mg 24%"}, {"frequency_cm-1": 459, "symmetry": "B3g", "relative_intensity": null, "raman_active": true, "kinetic_energy": "O 90%"}, {"frequency_cm-1": 474, "symmetry": "B1u (∥ c)", "relative_intensity": 15, "raman_active": false, "kinetic_energy": "O 85%"}, {"frequency_cm-1": 479, "symmetry": "B2g", "relative_intensity": null, "raman_active": true, "kinetic_energy": "O 100%"}, {"frequency_cm-1": 485, "symmetry": "B3u (∥ a)", "relative_intensity": 32, "raman_active": false, "kinetic_energy": "O 66%, Mg 31%"}, {"frequency_cm-1": 496, "symmetry": "B2u (∥ b)", "relative_intensity": 10, "raman_active": false, "kinetic_energy": "O 84%", "motion": "stretches Pt–O"}, {"frequency_cm-1": 500, "symmetry": "Au", "relative_intensity": null, "raman_active": false, "kinetic_energy": "O 83%"}, {"frequency_cm-1": 507, "symmetry": "Au", "relative_intensity": null, "raman_active": false, "kinetic_energy": "O 93%", "motion": "stretches Pt–O"}, {"frequency_cm-1": 535, "symmetry": "B2g", "relative_intensity": null, "raman_active": true, "kinetic_energy": "O 99%", "motion": "stretches Zn–O and Pt–O"}, {"frequency_cm-1": 537, "symmetry": "B1u (∥ c)", "relative_intensity": 54, "raman_active": false, "kinetic_energy": "O 87%", "motion": "stretches Pt–O"}, {"frequency_cm-1": 543, "symmetry": "Ag", "relative_intensity": null, "raman_active": true, "kinetic_energy": "O 100%", "motion": "stretches Pt–O"}, {"frequency_cm-1": 545, "symmetry": "B2u (∥ b)", "relative_intensity": 100, "raman_active": false, "kinetic_energy": "O 86%", "motion": "stretches Pt–O"}, {"frequency_cm-1": 548, "symmetry": "B1g", "relative_intensity": null, "raman_active": true, "kinetic_energy": "O 100%", "motion": "stretches Pt–O"}, {"frequency_cm-1": 568, "symmetry": "B3g", "relative_intensity": null, "raman_active": true, "kinetic_energy": "O 98%", "motion": "stretches Pt–O"}, {"frequency_cm-1": 578, "symmetry": "Ag", "relative_intensity": null, "raman_active": true, "kinetic_energy": "O 99%", "motion": "stretches Pt–O and Zn–O"}, {"frequency_cm-1": 579, "symmetry": "B3u (∥ a)", "relative_intensity": 32, "raman_active": false, "kinetic_energy": "O 86%", "motion": "stretches Pt–O and Zn–O"}, {"frequency_cm-1": 596, "symmetry": "B1u (∥ c)", "relative_intensity": 8, "raman_active": false, "kinetic_energy": "O 92%", "motion": "stretches Pt–O and Zn–O"}, {"frequency_cm-1": 604, "symmetry": "B2u (∥ b)", "relative_intensity": 18, "raman_active": false, "kinetic_energy": "O 83%", "motion": "stretches Zn–O and Pt–O"}, {"frequency_cm-1": 618, "symmetry": "B3g", "relative_intensity": null, "raman_active": true, "kinetic_energy": "O 97%", "motion": "stretches Pt–O"}, {"frequency_cm-1": 645, "symmetry": "Ag", "relative_intensity": null, "raman_active": true, "kinetic_energy": "O 99%", "motion": "stretches Zn–O"}, {"frequency_cm-1": 649, "symmetry": "B1u (∥ c)", "relative_intensity": 10, "raman_active": false, "kinetic_energy": "O 90%", "motion": "stretches Zn–O"}]}, "ground_state": {"method": "r²SCAN", "program": "dft", "energy_above_hull_meV_per_atom": 0, "magnetic_order": "none"}, "notes_on_the_results": {"notes": ["The Born charges, as means over directions and each element's atoms, are 2.00 for Mg, 2.31 for Zn, 2.66 for Pt and −1.74 for O. A line's dipole needn't follow from the mean Born charges, since their principal values run from 1.06 to 2.85 for Mg, from 1.85 to 2.67 for Zn, from 1.49 to 4.10 for Pt and from −2.50 to −0.89 for O."]}, "run_times": {"this_property": ["r²SCAN DFPT Γ-point phonons, permittivity and Born charges with their ground state (14 atoms, 144 k-points, further k-points of its own for the field's response): 63 s on 16 vCPUs (AMD EPYC)."]}}